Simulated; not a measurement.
{"material": "β-Al₀.₅Ga₁.₅O₃/β-Al₁.₂₅Ga₀.₇₅O₃ on β-Al₁.₂₅Ga₀.₇₅O₃(010)", "family": "junctions of β-Ga₂O₃'s alloys", "design": {"substrate": "beta-Al1.25Ga0.75O3", "face": "010", "first": "beta-Al0.5Ga1.5O3", "second": "beta-Al1.25Ga0.75O3"}, "junction": "β-Al₀.₅Ga₁.₅O₃/β-Al₁.₂₅Ga₀.₇₅O₃ on β-Al₁.₂₅Ga₀.₇₅O₃(010)", "structure": "β-gallia", "substrate": "β-Al₁.₂₅Ga₀.₇₅O₃", "face": "(010)", "method": {"program": "dft", "version": "0.2.0 for most permittivities and relaxations of superlattices", "settings": "PAW at 520 eV. Each layer is relaxed in r²SCAN as a strained bulk crystal. Its band edges are those of a dielectric-dependent hybrid, which is PBE0 with its share of exact exchange set once to the inverse of the layer's electronic permittivity in r²SCAN. r²SCAN adds the shifts from a finer k-mesh and from spin–orbit coupling. The potentials at the atoms of an r²SCAN superlattice line up the two layers, whose middles are held while the interfaces relax, and the barriers are the mean of its two interfaces'."}, "check_against_measurements": {"summary": "The barrier for electrons was compared with 10 measured junctions of β-(Al,Ga)₂O₃ on β-Ga₂O₃ (Bhuiyan et al., 2020, 2021 and 2023; Wakabayashi et al., 2018), each a valence offset from photoemission plus measured gaps, with up to 52% Al, which was rounded to eighths. Its mean error was 0.07 eV in a value and 0.12 eV in a change between two junctions, but nine of the ten come from one laboratory and are uncertain by 0.15 to 0.2 eV, and four are on (100), which isn't offered here since its calculated value depends by up to 0.2 eV on where the alloy's cell is cut. The barrier for holes, on which the type of alignment rests, failed its check, and the face's effect, alloys with In or more Al, other substrates and the gaps are unchecked.", "properties": {"barrier for electrons": {"bar": "met", "least_change_taken_as_resolved": "0.2 eV"}}, "failed": {"barrier for holes": "an error in a change of 0.133 eV, against a bar of 0.06 and 0.125 for predicting no change"}}, "warnings": "An alloy is one small ordered cell, the interfaces are undoped, and the atoms don't vibrate. Whether a layer could be grown, or would relax its strain, separate or take another structure, is untested.", "definitions": "The barrier for electrons is the second layer's conduction edge less the first's, and that for holes is the first's valence edge less the second's. Of the four methods, the last is the result, and the only one that the check against measurements speaks of. The substrate only sets the lattice in the plane. Strain is positive under tension, against a lattice that in an alloy is interpolated linearly between calculated ones.", "barriers_from_the_first_layer_into_the_second_eV": {"r²SCAN": {"electrons": 0.806, "holes": -0.073}, "HSE06": {"electrons": 0.773, "holes": -0.033}, "dielectric-dependent hybrid": {"electrons": 0.875, "holes": 0.154}, "that hybrid with spin–orbit coupling": {"electrons": 0.875, "holes": 0.153}}, "calculated_alignment": "straddling (type I)", "layers": [{"material": "β-Al₀.₅Ga₁.₅O₃", "is_an_ordered_model_of_an_alloy": true, "strains_along_the_cell_vectors_in_the_plane_percent": [-1.23, -1.38], "principal_strains_in_the_plane_percent": [-1.43, -1.21], "strain_along_the_growth_percent": 0.42, "mean_bonds_A": {"Al–O": 1.93, "Ga–O": 1.977, "Ga–O in tetrahedra": 1.833}, "electronic_permittivity_r2scan": 3.53, "share_of_exact_exchange": 0.283, "orbitals_of_the_edges_r2scan": {"valence": {"O 2p": 0.984, "Ga 3d": 0.012}, "conduction": {"O 2s": 0.314, "O 2p": 0.047, "Al 3s": 0.074, "Ga 4s": 0.558, "Ga 4p": 0.008}}, "gap_eV": {"r²SCAN": 3.501, "HSE06": 4.638, "dielectric-dependent hybrid": 5.708, "that hybrid with spin–orbit coupling": 5.708}, "structure_before_relaxing_A": {"symbols": ["O", "O", "O", "O", "O", "O", "O", "O", "O", "O", "O", "O", "Al", "Al", "Ga", "Ga", "Ga", "Ga", "Ga", "Ga"], "cell": [[5.69, 0.0, 0.0], [-2.888699, 11.621361, 0.0], [0.0, 0.0, 3.031124]], "positions": [[0.149265, 1.917525, 0.0], [2.703725, 2.010496, 0.0], [0.029535, 5.764195, 0.0], [2.771766, 5.857166, 0.0], [0.097576, 9.610866, 0.0], [2.652036, 9.703837, 0.0], [4.216115, 0.046485, 1.515562], [1.541925, 3.800185, 1.515562], [4.096386, 3.893156, 1.515562], [-1.295085, 7.728205, 1.515562], [1.259375, 7.821176, 1.515562], [-1.414815, 11.574876, 1.515562], [2.921182, 3.951263, 0.0], [-0.119882, 7.670099, 0.0], [1.324468, 1.859418, 1.515562], [1.476833, 9.761944, 1.515562], [4.263567, 1.045923, 0.0], [-1.462266, 10.575439, 0.0], [-0.017917, 4.764758, 1.515562], [2.819217, 6.856603, 1.515562]]}, "structure_after_relaxing_A": {"symbols": ["O", "O", "O", "O", "O", "O", "O", "O", "O", "O", "O", "O", "Al", "Al", "Ga", "Ga", "Ga", "Ga", "Ga", "Ga"], "cell": [[5.69, 0.0, 0.0], [-2.888699, 11.621361, 0.0], [0.0, 0.0, 3.019734]], "positions": [[0.138224, 1.970981, -0.0], [2.715128, 2.075126, 0.0], [0.010357, 5.813439, 0.0], [2.790944, 5.807923, 0.0], [0.086173, 9.546236, 0.0], [2.663077, 9.65038, 0.0], [4.220943, 0.028888, 1.509867], [1.580985, 3.848934, 1.509867], [4.058752, 3.914567, 1.509867], [-1.257451, 7.706794, 1.509867], [1.220315, 7.772428, 1.509867], [-1.419642, 11.592473, 1.509867], [2.919963, 3.978057, 0.0], [-0.118663, 7.643304, 0.0], [1.334558, 1.887987, 1.509867], [1.466742, 9.733375, 1.509867], [4.256907, 1.063192, -0.0], [-1.455606, 10.558169, 0.0], [-0.026988, 4.777971, 1.509867], [2.828288, 6.84339, 1.509867]]}}, {"material": "β-Al₁.₂₅Ga₀.₇₅O₃", "is_an_ordered_model_of_an_alloy": true, "strains_along_the_cell_vectors_in_the_plane_percent": [0.0, 0.0], "principal_strains_in_the_plane_percent": [0.0, 0.0], "strain_along_the_growth_percent": -0.57, "mean_bonds_A": {"Al–O": 1.927, "Al–O in tetrahedra": 1.781, "Ga–O in tetrahedra": 1.835}, "electronic_permittivity_r2scan": 3.24, "share_of_exact_exchange": 0.308, "orbitals_of_the_edges_r2scan": {"valence": {"O 2p": 0.981, "Al 3p": 0.006, "Ga 4p": 0.006}, "conduction": {"O 2s": 0.307, "O 2p": 0.067, "Al 3s": 0.23, "Al 3p": 0.005, "Ga 4s": 0.38, "Ga 4p": 0.01}}, "gap_eV": {"r²SCAN": 4.235, "HSE06": 5.377, "dielectric-dependent hybrid": 6.737, "that hybrid with spin–orbit coupling": 6.737}, "structure_before_relaxing_A": {"symbols": ["O", "O", "O", "O", "O", "O", "O", "O", "O", "O", "O", "O", "Al", "Al", "Al", "Al", "Al", "Ga", "Ga", "Ga"], "cell": [[5.69, 0.0, 0.0], [-2.888699, 11.621361, 0.0], [0.0, 0.0, 2.958]], "positions": [[0.149265, 1.917525, 0.0], [2.703725, 2.010496, 0.0], [0.029535, 5.764195, 0.0], [2.771766, 5.857166, 0.0], [0.097576, 9.610866, 0.0], [2.652036, 9.703837, 0.0], [4.216115, 0.046485, 1.479], [1.541925, 3.800185, 1.479], [4.096386, 3.893156, 1.479], [-1.295085, 7.728205, 1.479], [1.259375, 7.821176, 1.479], [-1.414815, 11.574876, 1.479], [2.921182, 3.951263, 0.0], [-0.119882, 7.670099, 0.0], [1.324468, 1.859418, 1.479], [1.476833, 9.761944, 1.479], [4.263567, 1.045923, 0.0], [-1.462266, 10.575439, 0.0], [-0.017917, 4.764758, 1.479], [2.819217, 6.856603, 1.479]]}, "structure_after_relaxing_A": {"symbols": ["O", "O", "O", "O", "O", "O", "O", "O", "O", "O", "O", "O", "Al", "Al", "Al", "Al", "Al", "Ga", "Ga", "Ga"], "cell": [[5.69, 0.0, 0.0], [-2.888699, 11.621361, 0.0], [0.0, 0.0, 2.941221]], "positions": [[0.150549, 1.861105, 0.0], [2.727478, 1.99908, 0.0], [0.030215, 5.834666, 0.0], [2.775337, 5.778003, 0.0], [0.118045, 9.607314, 0.0], [2.59778, 9.730571, 0.0], [4.224219, 0.06163, 1.47061], [1.553228, 3.747979, 1.47061], [4.06484, 3.881593, 1.47061], [-1.25871, 7.746146, 1.47061], [1.246968, 7.859788, 1.47061], [-1.407403, 11.629872, 1.47061], [2.903118, 3.918399, 0.0], [-0.085425, 7.684966, 0.0], [1.33373, 1.841917, 1.47061], [1.442617, 9.802208, 1.47061], [4.267083, 1.048556, 0.0], [-1.47638, 10.563052, 0.0], [-0.021766, 4.75101, 1.47061], [2.827485, 6.865759, 1.47061]]}}], "superlattice": {"thicknesses_A": {"β-Al₀.₅Ga₁.₅O₃": 10.6, "β-Al₁.₂₅Ga₀.₇₅O₃": 10.3}, "atoms_held": [2, 5, 9, 12, 16, 19, 22, 25, 29, 32, 36, 39, 44, 47, 50, 53, 58, 61, 64, 67, 71, 74, 78, 81, 85, 88, 93, 96, 100, 103, 107, 110, 113, 116, 121, 124, 127, 130, 135, 138], "structure_before_relaxing_A": {"symbols": ["O", "O", "O", "O", "O", "O", "O", "O", "O", "O", "O", "O", "O", "O", "O", "O", "O", "O", "O", "O", "O", "O", "O", "O", "O", "O", "O", "O", "O", "O", "O", "O", "O", "O", "O", "O", "O", "O", "O", "O", "O", "O", "Al", "Al", "Al", "Al", "Al", "Al", "Al", "Ga", "Ga", "Ga", "Ga", "Ga", "Ga", "Ga", "Ga", "Ga", "Ga", "Ga", "Ga", "Ga", "Ga", "Ga", "Ga", "Ga", "Ga", "Ga", "Ga", "Ga", "O", "O", "O", "O", "O", "O", "O", "O", "O", "O", "O", "O", "O", "O", "O", "O", "O", "O", "O", "O", "O", "O", "O", "O", "O", "O", "O", "O", "O", "O", "O", "O", "O", "O", "O", "O", "O", "O", "O", "O", "O", "O", "Al", "Al", "Al", "Al", "Al", "Al", "Al", "Al", "Al", "Al", "Al", "Al", "Al", "Al", "Al", "Al", "Al", "Ga", "Ga", "Ga", "Ga", "Ga", "Ga", "Ga", "Ga", "Ga", "Ga", "Ga"], "cell": [[5.69, 0.0, 0.0], [-2.888699, 11.621361, 0.0], [0.0, 0.0, 20.863342]], "positions": [[0.138224, 1.970981, 0.0], [0.138224, 1.970981, 3.019734], [0.138224, 1.970981, 6.039468], [0.138224, 1.970981, 9.059202], [2.715128, 2.075126, 3.019734], [2.715128, 2.075126, 6.039468], [2.715128, 2.075126, 9.059202], [0.010357, 5.813439, 0.0], [0.010357, 5.813439, 3.019734], [0.010357, 5.813439, 6.039468], [0.010357, 5.813439, 9.059202], [2.790944, 5.807923, 3.019734], [2.790944, 5.807923, 6.039468], [2.790944, 5.807923, 9.059202], [0.086173, 9.546236, 0.0], [0.086173, 9.546236, 3.019734], [0.086173, 9.546236, 6.039468], [0.086173, 9.546236, 9.059202], [2.663077, 9.65038, 3.019734], [2.663077, 9.65038, 6.039468], [2.663077, 9.65038, 9.059202], [4.220943, 0.028888, 1.509867], [4.220943, 0.028888, 4.529601], [4.220943, 0.028888, 7.549335], [1.580985, 3.848934, 1.509867], [1.580985, 3.848934, 4.529601], [1.580985, 3.848934, 7.549335], [1.580985, 3.848934, 10.569069], [4.058752, 3.914567, 1.509867], [4.058752, 3.914567, 4.529601], [4.058752, 3.914567, 7.549335], [-1.257451, 7.706794, 1.509867], [-1.257451, 7.706794, 4.529601], [-1.257451, 7.706794, 7.549335], [-1.257451, 7.706794, 10.569069], [1.220315, 7.772428, 1.509867], [1.220315, 7.772428, 4.529601], [1.220315, 7.772428, 7.549335], [-1.419642, 11.592473, 1.509867], [-1.419642, 11.592473, 4.529601], [-1.419642, 11.592473, 7.549335], [-1.419642, 11.592473, 10.569069], [2.919963, 3.978057, 0.0], [2.919963, 3.978057, 3.019734], [2.919963, 3.978057, 6.039468], [2.919963, 3.978057, 9.059202], [-0.118663, 7.643304, 3.019734], [-0.118663, 7.643304, 6.039468], [-0.118663, 7.643304, 9.059202], [1.334558, 1.887987, 1.509867], [1.334558, 1.887987, 4.529601], [1.334558, 1.887987, 7.549335], [1.466742, 9.733375, 1.509867], [1.466742, 9.733375, 4.529601], [1.466742, 9.733375, 7.549335], [1.466742, 9.733375, 10.569069], [4.256907, 1.063192, 0.0], [4.256907, 1.063192, 3.019734], [4.256907, 1.063192, 6.039468], [4.256907, 1.063192, 9.059202], [-1.455606, 10.558169, 3.019734], [-1.455606, 10.558169, 6.039468], [-1.455606, 10.558169, 9.059202], [-0.026988, 4.777971, 1.509867], [-0.026988, 4.777971, 4.529601], [-0.026988, 4.777971, 7.549335], [2.828288, 6.84339, 1.509867], [2.828288, 6.84339, 4.529601], [2.828288, 6.84339, 7.549335], [2.828288, 6.84339, 10.569069], [0.150549, 1.861105, 12.03968], [0.150549, 1.861105, 14.980901], [0.150549, 1.861105, 17.922122], [2.727478, 1.99908, 12.03968], [2.727478, 1.99908, 14.980901], [2.727478, 1.99908, 17.922122], [2.727478, 1.99908, 0.0], [0.030215, 5.834666, 12.03968], [0.030215, 5.834666, 14.980901], [0.030215, 5.834666, 17.922122], [2.775337, 5.778003, 12.03968], [2.775337, 5.778003, 14.980901], [2.775337, 5.778003, 17.922122], [2.775337, 5.778003, 0.0], [0.118045, 9.607314, 12.03968], [0.118045, 9.607314, 14.980901], [0.118045, 9.607314, 17.922122], [2.59778, 9.730571, 12.03968], [2.59778, 9.730571, 14.980901], [2.59778, 9.730571, 17.922122], [2.59778, 9.730571, 0.0], [4.224219, 0.06163, 10.569069], [4.224219, 0.06163, 13.51029], [4.224219, 0.06163, 16.451511], [4.224219, 0.06163, 19.392732], [1.553228, 3.747979, 13.51029], [1.553228, 3.747979, 16.451511], [1.553228, 3.747979, 19.392732], [4.06484, 3.881593, 10.569069], [4.06484, 3.881593, 13.51029], [4.06484, 3.881593, 16.451511], [4.06484, 3.881593, 19.392732], [-1.25871, 7.746146, 13.51029], [-1.25871, 7.746146, 16.451511], [-1.25871, 7.746146, 19.392732], [1.246968, 7.859788, 10.569069], [1.246968, 7.859788, 13.51029], [1.246968, 7.859788, 16.451511], [1.246968, 7.859788, 19.392732], [1.481296, 0.008511, 13.51029], [1.481296, 0.008511, 16.451511], [1.481296, 0.008511, 19.392732], [2.903118, 3.918399, 12.03968], [2.903118, 3.918399, 14.980901], [2.903118, 3.918399, 17.922122], [-0.085425, 7.684966, 12.03968], [-0.085425, 7.684966, 14.980901], [-0.085425, 7.684966, 17.922122], [-0.085425, 7.684966, 0.0], [1.33373, 1.841917, 10.569069], [1.33373, 1.841917, 13.51029], [1.33373, 1.841917, 16.451511], [1.33373, 1.841917, 19.392732], [1.442617, 9.802208, 13.51029], [1.442617, 9.802208, 16.451511], [1.442617, 9.802208, 19.392732], [4.267083, 1.048556, 12.03968], [4.267083, 1.048556, 14.980901], [4.267083, 1.048556, 17.922122], [-1.47638, 10.563052, 12.03968], [-1.47638, 10.563052, 14.980901], [-1.47638, 10.563052, 17.922122], [-1.47638, 10.563052, 0.0], [-0.021766, 4.75101, 10.569069], [-0.021766, 4.75101, 13.51029], [-0.021766, 4.75101, 16.451511], [-0.021766, 4.75101, 19.392732], [2.827485, 6.865759, 13.51029], [2.827485, 6.865759, 16.451511], [2.827485, 6.865759, 19.392732]]}, "structure_after_relaxing_A": {"symbols": ["O", "O", "O", "O", "O", "O", "O", "O", "O", "O", "O", "O", "O", "O", "O", "O", "O", "O", "O", "O", "O", "O", "O", "O", "O", "O", "O", "O", "O", "O", "O", "O", "O", "O", "O", "O", "O", "O", "O", "O", "O", "O", "Al", "Al", "Al", "Al", "Al", "Al", "Al", "Ga", "Ga", "Ga", "Ga", "Ga", "Ga", "Ga", "Ga", "Ga", "Ga", "Ga", "Ga", "Ga", "Ga", "Ga", "Ga", "Ga", "Ga", "Ga", "Ga", "Ga", "O", "O", "O", "O", "O", "O", "O", "O", "O", "O", "O", "O", "O", "O", "O", "O", "O", "O", "O", "O", "O", "O", "O", "O", "O", "O", "O", "O", "O", "O", "O", "O", "O", "O", "O", "O", "O", "O", "O", "O", "O", "O", "Al", "Al", "Al", "Al", "Al", "Al", "Al", "Al", "Al", "Al", "Al", "Al", "Al", "Al", "Al", "Al", "Al", "Ga", "Ga", "Ga", "Ga", "Ga", "Ga", "Ga", "Ga", "Ga", "Ga", "Ga"], "cell": [[5.69, 0.0, 0.0], [-2.888699, 11.621361, 0.0], [0.0, 0.0, 20.863342]], "positions": [[0.161847, 1.941769, -0.044277], [0.136215, 1.973253, 3.017449], [0.138224, 1.970981, 6.039468], [0.174707, 1.950323, 9.115716], [2.709737, 2.072179, 3.02167], [2.715128, 2.075126, 6.039468], [2.698656, 2.06023, 9.093925], [0.019584, 5.825191, 0.027025], [0.011243, 5.82042, 3.023772], [0.010357, 5.813439, 6.039468], [0.014843, 5.817092, 9.04726], [2.790591, 5.804245, 3.022881], [2.790944, 5.807923, 6.039468], [2.783207, 5.793742, 9.046554], [0.103366, 9.579006, -0.029845], [0.091255, 9.549708, 3.020733], [0.086173, 9.546236, 6.039468], [0.091055, 9.566004, 9.053464], [2.661884, 9.648126, 3.015646], [2.663077, 9.65038, 6.039468], [2.667401, 9.677145, 9.060338], [4.223018, 0.041877, 1.504209], [4.220943, 0.028888, 4.529601], [4.230064, 0.04794, 7.56467], [1.576754, 3.837372, 1.513569], [1.580985, 3.848934, 4.529601], [1.578309, 3.842197, 7.551551], [1.560674, 3.776628, 10.564676], [4.060987, 3.900246, 1.522762], [4.058752, 3.914567, 4.529601], [4.060803, 3.900106, 7.546583], [-1.258575, 7.727877, 1.516841], [-1.257451, 7.706794, 4.529601], [-1.25824, 7.709471, 7.545836], [-1.259385, 7.727757, 10.543037], [1.226354, 7.789124, 1.50974], [1.220315, 7.772428, 4.529601], [1.222818, 7.780436, 7.549459], [-1.424006, 11.584587, 1.527503], [-1.419642, 11.592473, 4.529601], [-1.413508, 11.600348, 7.534534], [-1.410442, 11.640998, 10.532793], [2.909689, 3.955801, 0.027993], [2.916916, 3.969414, 3.026008], [2.919963, 3.978057, 6.039468], [2.911958, 3.957263, 9.046856], [-0.114706, 7.652597, 3.024269], [-0.118663, 7.643304, 6.039468], [-0.109647, 7.65625, 9.04696], [1.321824, 1.873929, 1.49728], [1.334558, 1.887987, 4.529601], [1.325743, 1.884986, 7.564484], [1.475988, 9.752471, 1.496981], [1.466742, 9.733375, 4.529601], [1.468422, 9.749733, 7.551338], [1.474234, 9.775445, 10.567551], [4.261198, 1.056878, -0.023548], [4.253712, 1.066689, 3.018613], [4.256907, 1.063192, 6.039468], [4.268264, 1.08129, 9.084389], [-1.454701, 10.551771, 3.030285], [-1.455606, 10.558169, 6.039468], [-1.448605, 10.581662, 9.048537], [-0.028944, 4.774227, 1.524689], [-0.026988, 4.777971, 4.529601], [-0.029946, 4.774903, 7.543832], [2.83202, 6.848271, 1.522244], [2.828288, 6.84339, 4.529601], [2.827263, 6.845175, 7.546426], [2.831457, 6.848, 10.540791], [0.162728, 1.874938, 12.040023], [0.150549, 1.861105, 14.980901], [0.15181, 1.866917, 17.917078], [2.732056, 2.012934, 12.027615], [2.727478, 1.99908, 14.980901], [2.730552, 2.005326, 17.926841], [2.698315, 2.05301, -0.021088], [0.022788, 5.822743, 12.024931], [0.030215, 5.834666, 14.980901], [0.027319, 5.829475, 17.925127], [2.778146, 5.78368, 12.029215], [2.775337, 5.778003, 14.980901], [2.777524, 5.785415, 17.925434], [2.783136, 5.79672, 0.024995], [0.100835, 9.586763, 12.078839], [0.118045, 9.607314, 14.980901], [0.113222, 9.598655, 17.917958], [2.642644, 9.703117, 12.097517], [2.59778, 9.730571, 14.980901], [2.607718, 9.71607, 17.910599], [2.630767, 9.697041, -0.05023], [4.225988, 0.072263, 10.614064], [4.228063, 0.065631, 13.511394], [4.224219, 0.06163, 16.451511], [4.220162, 0.014195, 19.330222], [1.555066, 3.752127, 13.510795], [1.553228, 3.747979, 16.451511], [1.558549, 3.774794, 19.381669], [4.059205, 3.901073, 10.536321], [4.064432, 3.879133, 13.501726], [4.06484, 3.881593, 16.451511], [4.060063, 3.89828, 19.407502], [-1.256513, 7.72677, 13.511272], [-1.25871, 7.746146, 16.451511], [-1.255142, 7.726688, 19.400528], [1.229183, 7.796604, 10.547548], [1.244032, 7.850602, 13.511963], [1.246968, 7.859788, 16.451511], [1.242704, 7.843127, 19.393577], [1.489574, 0.020654, 13.509488], [1.481296, 0.008511, 16.451511], [1.479601, 0.024872, 19.411006], [2.905444, 3.936058, 12.023043], [2.903118, 3.918399, 14.980901], [2.903711, 3.934823, 17.928507], [-0.099034, 7.667835, 12.032107], [-0.085425, 7.684966, 14.980901], [-0.090681, 7.675587, 17.922876], [-0.102053, 7.665082, 0.021073], [1.353682, 1.873077, 10.578719], [1.337083, 1.852579, 13.516893], [1.33373, 1.841917, 16.451511], [1.349774, 1.868399, 19.369023], [1.440298, 9.794362, 13.522178], [1.442617, 9.802208, 16.451511], [1.441229, 9.768657, 19.372318], [4.276296, 1.075691, 12.061172], [4.267083, 1.048556, 14.980901], [4.269656, 1.055412, 17.906645], [-1.459837, 10.58749, 12.027996], [-1.47638, 10.563052, 14.980901], [-1.475364, 10.570288, 17.934686], [-1.463075, 10.563335, 0.013627], [-0.021106, 4.756859, 10.537188], [-0.022632, 4.754275, 13.505162], [-0.021766, 4.75101, 16.451511], [-0.022623, 4.757414, 19.407253], [2.824283, 6.864575, 13.506597], [2.827485, 6.865759, 16.451511], [2.826799, 6.865272, 19.403462]]}}, "run_times": ["r²SCAN relaxation of a strained layer in the DFT code, 2 runs (20 atoms): 28 to 33 s each on 16 vCPUs (AMD EPYC, Intel Xeon).", "r²SCAN bands and permittivity of a strained layer in the DFT code, 2 runs (20 atoms): 101 to 115 s each on 16 vCPUs (Intel Xeon).", "r²SCAN, HSE06, dielectric-dependent hybrid and spin–orbit levels of a strained layer in the DFT code, 2 runs (20 atoms): 58 to 102 s each on 16 vCPUs (AMD EPYC).", "r²SCAN relaxation of the superlattice (140 atoms): 269 s on 16 vCPUs (Intel Xeon)."]}